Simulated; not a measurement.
{"material": "amorphous Co₃₄P₂₅Fe₂₃Ta₁₈", "nominal_atomic_percent": {"Co": 34.0, "Fe": 23.0, "P": 25.0, "Ta": 18.0}, "how_its_cells_were_made": "The learned potential PET-OMat-S 1.0 cooled 4 melts of about 100 atoms (starting temperature 1900 to 2000 K) at 21 to 22 K/ps, with its pressure corrected to DFT's, to 45% of their starting temperature, and then to 300 K in a few ps. VASP, in r²SCAN at one k-point, with collinear spin from a ferromagnetic start, then relaxed each glass's atoms and volume at 0 K. So fast a quench leaves more disorder than a real glass has, and the composition may really crystallise or unmix.", "cell": "Number 1 of 4. One cell's values scatter about the glass's.", "atoms_in_the_cell": {"Co": 33, "Fe": 23, "P": 25, "Ta": 18}, "structure": {"method": "A learned potential's quench, relaxed in r²SCAN by VASP.", "cubic_cell_side_angstrom": 10.701, "positions_angstrom": {"Co": [[7.56, 10.06, 6.68], [0.29, 8.49, 4.32], [3.61, 2.89, 2.08], [0.86, 1.23, 0.76], [10.16, 2.06, 7.84], [1.67, 8.78, 2.31], [0.87, 3.07, 9.79], [4.79, 3.91, 4.4], [4.95, 5.31, 7.99], [2.28, 4.92, 4.98], [7.08, 4.14, 8.27], [8.38, 4.42, 3.47], [1.33, 2.09, 3.07], [5.54, 1.19, 9.4], [8.99, 2.58, 5.62], [9.07, 5.99, 7.03], [1.12, 7.69, 0.12], [3.19, 1.17, 6.14], [2.12, 6.24, 9.02], [3.03, 3.94, 8.63], [7.52, 7.6, 5.99], [1.94, 10.46, 4.31], [2.7, 7.54, 4.41], [9.98, 0.83, 4.04], [5.14, 7.4, 3.04], [10.27, 9.55, 0.97], [7.74, 6.66, 2.06], [7.33, 4.03, 1.17], [0.84, 0.07, 6.81], [10.46, 7.1, 2.19], [1.25, 8.73, 8.38], [8.67, 9.51, 4.57], [0.51, 5.29, 0.1]], "Fe": [[5.69, 9.75, 1.9], [9.36, 6.97, 0.05], [7.84, 0.76, 10.52], [1.01, 6.74, 6.44], [3.05, 0.31, 1.91], [0.96, 0.45, 9.13], [9.27, 4.26, 9.69], [9.24, 10.52, 8.66], [0.23, 4.61, 2.63], [5.15, 3.78, 10.07], [8.01, 8.08, 8.45], [3.35, 7.73, 7.31], [5.31, 8.77, 9.72], [3.89, 9.49, 5.69], [4.33, 6.34, 10.04], [7.93, 10.66, 2.31], [5.63, 8.74, 7.22], [10.2, 4.79, 5.3], [10.47, 6.63, 8.73], [9.22, 6.88, 4.48], [2.07, 9.9, 0.03], [2.95, 4.56, 0.14], [3.68, 8.19, 1.09]], "P": [[0.57, 0.04, 2.52], [3.77, 9.21, 3.33], [3.87, 5.68, 3.67], [2.96, 2.79, 4.51], [8.91, 8.6, 2.62], [1.48, 3.34, 1.27], [6.93, 10.13, 8.85], [4.49, 10.57, 0.12], [9.44, 0.48, 6.21], [8.99, 3.82, 7.34], [6.78, 6.35, 7.6], [10.06, 3.0, 3.8], [10.11, 8.74, 9.57], [6.46, 3.34, 3.2], [3.03, 8.19, 9.57], [5.5, 0.43, 6.23], [9.92, 1.6, 10.04], [0.76, 6.32, 4.09], [7.1, 2.82, 10.07], [2.13, 2.08, 7.9], [1.72, 8.93, 6.13], [9.21, 5.1, 1.29], [5.83, 7.46, 0.95], [6.95, 6.49, 4.11], [2.98, 5.43, 6.98]], "Ta": [[7.04, 5.97, 10.08], [7.3, 1.26, 4.42], [7.46, 1.68, 7.63], [6.97, 4.43, 5.7], [4.8, 2.7, 7.42], [2.23, 6.17, 1.91], [5.11, 5.03, 1.64], [9.82, 8.6, 6.71], [3.18, 1.92, 10.32], [9.12, 2.1, 1.67], [4.97, 6.55, 5.67], [6.21, 9.19, 4.52], [3.47, 10.41, 8.21], [0.74, 4.41, 7.6], [5.92, 1.67, 1.4], [0.91, 2.23, 5.63], [4.5, 0.94, 3.91], [7.79, 8.94, 0.26]]}}, "density": {"method": "The volume that VASP's r²SCAN gave after the learned potential's quench.", "known_error": "Against 31 measured amorphous metals it was 3% high on average, and its root-mean-square error in a change was 9%.", "g_per_cm3": 9.84}}